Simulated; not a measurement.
{"formula": "Ba8RhP3Cl4", "space_group": "R-3m", "property": "refractive index and optical absorption", "method": {"name": "r²SCAN+rVV10 by independent particles, moved to HSE06's gap, without excitons, local fields, phonons or spin–orbit coupling", "program": "dft", "known_error": "In our tests on 54 crystals with direct gaps over 1.2 eV, it missed the refractive index measured below the gap by 3% on average, while Abbe numbers were about a quarter too high, and absorption near the edge was often only half the measured."}, "notes": ["The onsets share the error of HSE06's gap. In our tests on 13 compounds of Ru, Rh or Os without moments, to which it gave under 2.3 eV, HSE06's gap was always wider than the measured one, by 0.35 eV on average.", "The remaining notes are on the crystal's structure and ground state.", "In our tests on compounds of Rh, Ir, Pd, Pt or Au with oxygen or a halogen, the gap in r²SCAN+rVV10 was typically 30 to 50% narrower than HSE06's, which may itself be too wide."], "caution": "Some of these results are doubtful; see the notes after them.", "structure": {"cell": {"a": 9.178, "c": 22.48}, "sites": [["Ba", "6c", 0, 0, 0.2574], ["Ba", "18h", 0.1637, 0.8363, 0.0738], ["Rh", "3a", 0, 0, 0], ["P", "9e", 0.5, 0, 0], ["Cl", "3b", 0, 0, 0.5], ["Cl", "9d", 0.5, 0, 0.5]], "relaxed_in": "r²SCAN+rVV10", "starting_structure": "a calculated one from the Alexandria database"}, "values": {"refractive_index_at_long_wavelengths": 2.53, "electronic_permittivity": 6.38, "refractive_index_at_589_nm": 3.54, "refractive_index_at_589_nm_by_polarisation": {"across c": 3.64, "along c": 3.34}, "birefringence_at_long_wavelengths": 0.082, "birefringence_at_589_nm": 0.295, "abbe_number": null, "onset_of_direct_absorption_at_1_per_μm_eV": 2.02, "onset_above_band_gap_eV": 0.16, "onset_of_direct_absorption_at_10_per_μm_eV": 2.11, "direct_absorption_at_589_nm_per_μm": 9.4, "efficiency_of_an_ideal_solar_cell_0.5_μm_thick_by_direct_absorption_percent": 20.6}, "ground_state": {"method": "r²SCAN+rVV10", "program": "dft", "energy_above_hull_meV_per_atom": 0, "magnetic_order": "none"}, "notes_on_the_results": {"notes": ["Every transition is moved up by 0.26 eV, which makes the least direct gap 1.99 eV, as in HSE06. The band gap in HSE06 is 1.86 eV, and without phonons nothing is absorbed between the two. The calculated cell is nearly 4 copies of a smaller one, whose bands it folds together, so the least direct gap here may be an indirect gap of that smaller cell.", "The transition across r²SCAN+rVV10's least direct gap, at Γ in this cell's folded zone, is weak: its Kane energy 2|p|²/m is 0.32 eV, as a mean over polarisations (0.48 across c and 0.00 along c). Several states lie at each end, and the Kane energy is summed over those at one end. The first transition at that point whose mean Kane energy is 1 eV or more lies 1.02 eV higher.", "The polarisations' onsets lie close together: their spread, from where one reaches 1 per μm to where all do, is 0.04 eV.", "Up to 9 eV, the mean ε₂, smoothed by 0.1 eV, has peaks of 9.9 at 2.7 eV and 5.2 at 4.8 eV.", "Light of 589 nm lies above the direct gap, so the index there is the real part of a complex one, which we haven't tested and which can change fast with the wavelength. The mean index rises by 0.3355 from 656 to 486 nm, for an Abbe number of 7.6, which doesn't count, since the crystal absorbs at or near those wavelengths.", "Sunlight (AM1.5G) offers 18.1 mA/cm² above the band gap of 1.86 eV, of which a film 500 nm thick on a mirror, with no reflection at its front, absorbs 14.4 by direct transitions. With only the radiative loss of a perfect absorber with that gap, a film's efficiency would be 20.6%."]}, "run_times": {"this_property": ["HSE06 single point with band energies (16 atoms, 16 k-points, bands at 2 k-points): 29 s on 16 vCPUs (Intel Xeon).", "r²SCAN+rVV10 single point with independent-particle optics (16 atoms, 3×3×3 k-mesh, 209 bands, k·p interpolation between the k-points): 2.0 min on 4 vCPUs (Intel Xeon).", "r²SCAN+rVV10 single point with independent-particle optics (16 atoms, 3×3×3 k-mesh, 1 k-point for the optics, 78 empty bands): 72 s on 4 vCPUs (Intel Xeon).", "Together these used 20 vCPU-minutes."]}}